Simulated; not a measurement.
{"formula": "InSbS3", "space_group": "Pnma", "property": "point defect", "of": {"defect": "S on In's site"}, "method": {"name": "HSE06 supercell at one k-point, with the atoms relaxed from where r²SCAN+rVV10 left them after a search in PBEsol, and corrected for its size, with r²SCAN+rVV10's changes of energy in a larger supercell of 120 atoms", "program": "VASP 6.6.1, with our DFT code for the band gap and the permittivities, and pydefect 0.10.1 for the correction", "known_error": "This sort of defect wasn't checked systematically, but donors' levels deeper than 0.1 eV were 0.3 eV from measured ones on average, and anion vacancies' 0.5 eV; those tests had no larger supercell and no relaxation in the hybrid."}, "notes": ["Charges from +3 to −1 were calculated, in a supercell of 60 atoms whose images lie 10.1 Å apart. There, at one mean-value k-point, away from Γ, VASP relaxed 29 defect structures with PBEsol, and then, with r²SCAN+rVV10, the best at each charge that the defect held. A relaxation stops, often at its first step in the second functional, once it is predicted to gain under 4 meV more in the first or 8 meV in the second, and that gain is counted. One that runs out of steps may have up to 50 meV left. The size correction (after Kumagai and Oba) uses a static permittivity of 16 to 37 by axis.", "Only the nearest neighbours are listed, so longer bonds may be left out.", "The remaining notes are on the crystal's structure and ground state.", "The gap in r²SCAN+rVV10 is typically 20 to 30% too narrow, by our tests."], "caution": "The crystal's structure or ground state is in some doubt; see the notes after the results.", "structure": {"cell": {"a": 9.325, "b": 3.824, "c": 13.277}, "sites": [["In", "4c", 0.1526, 0.25, 0.0438], ["Sb", "4c", 0.0268, 0.25, 0.6505], ["S", "4c", 0.001, 0.25, 0.8833], ["S", "4c", 0.1587, 0.25, 0.484], ["S", "4c", 0.3094, 0.25, 0.2082]], "relaxed_in": "r²SCAN+rVV10", "starting_structure": "a calculated one from the Materials Project"}, "values": {"host_band_gap_eV": 2.15, "stable_charges": [1, -1], "transition_levels": [{"charges": "+1/-1", "above_valence_band_eV": 1.45, "below_conduction_band_eV": 0.7}]}, "ground_state": {"method": "r²SCAN+rVV10", "program": "our DFT code", "energy_above_hull_meV_per_atom": 0, "magnetic_order": "none"}, "notes_on_the_results": {"notes": ["VASP then relaxed the perfect cell and four of the defect's structures in HSE06, on the same lattice but without dispersion forces. The perfect cell's atoms moved by up to 0.05 Å, which gained 0.19 eV, and the defect's structures were given the same moves beforehand. The valence-band top is the perfect cell's highest level, moved by r²SCAN's step from its k-point to the true top. The gap of 2.15 eV is HSE06's by our DFT code on r²SCAN's structure, plus the 0.01 eV by which relaxing widened it at the cell's k-point. These values leave out spin–orbit coupling, which narrows the ground state's gap by 0.03 eV.", "With r²SCAN+rVV10, VASP also relaxed the states that are stable or nearly so in a larger supercell, of 120 atoms whose images lie 14.8 Å apart, and corrected them likewise. That changed their energies by −0.07 eV at +1, −0.03 eV at 0 and +0.04 eV at −1. HSE06 wasn't run in that cell, and its energies at those charges are given the same changes.", "As the Fermi level rises through the gap, the defect's charge goes from +1 to −1. (+1/−1) lies 1.45 eV above the valence-band top and 0.70 eV below the conduction-band bottom. It takes more than one electron at once (negative U), and there the charge 0 lies 0.11 eV higher.", "Counting from the valence-band top, the study from r²SCAN+rVV10's energies, in HSE06's gap of 2.14 eV on r²SCAN's structure, has (+1/0) at 1.40 eV; (0/−1) at 1.42 eV.", "At a charge of +1, it has 3 S at 2.08 Å, where In had 6 S at 2.54 to 2.73 Å (of which 3 S are now 2.89 to 3.16 Å away), and lies 0.5 Å off the site. At a charge of −1, it has 2 S at 2.02 to 2.07 Å, where In had 6 S at 2.54 to 2.73 Å (of which 4 S are now 3.04 to 3.23 Å away), and lies 0.7 Å off the site.", "The defect's own relaxation in HSE06 gained 0.09 eV at +1, 0.04 eV at 0 and 0.07 eV at −1.", "The following capture's numbers are only for information, and aren't settled, since one of its two states isn't counted as stable. At a charge of −1 the defect can capture a hole from the valence-band top, which frees 1.34 eV. The atoms then move, by 12.0 amu^½ Å in mass-weighted distance, and give 0.57 eV to phonons, so the emission peaks at 0.77 eV. Of that relaxation, 0.14 eV is the correction for the cell's size, mostly for the ions' polarisation beyond it. The motion and its forces are only those within the cell. By the forces that set off that motion, the phonons' mean energy is 18 meV, and so the Huang–Rhys factor is 32. That makes the band 0.24 eV wide at half its height in the cold, and 0.41 eV at 300 K. The two states' parabolas cross 0.26 eV up, which is the classical barrier to capture without light. Any error in HSE06's gap passes into these energies. This capture is at the level (0/−1), 1.34 eV above the valence-band top and 0.81 eV below the conduction-band bottom. That isn't among the levels above, since the state at a charge of 0 misses being stable by 0.11 eV where it comes nearest. In that state, with one unpaired electron and 79% of the atoms' spin on two S, it has 3 S at 2.06 to 2.75 Å, where In had 6 S at 2.54 to 2.73 Å (of which 3 S are now 2.88 to 3.13 Å away), and lies 0.4 Å off the site.", "The remaining notes are on the crystal's structure and ground state.", "Learned potentials relaxed some other structures of this formula and put them higher, and DFT didn't calculate them, so one may still be lower."]}, "run_times": {"this_property": ["Our DFT code, r²SCAN single point, 2 runs (20 atoms): 11 s (20 k-points) and 27 s (84 k-points) on 4 vCPUs (AMD EPYC).", "Our DFT code, r²SCAN single point with band energies, 2 runs (20 atoms, 20 k-points): 8 s (bands at 24 k-points) and 14 s (bands at 67 k-points) on 16 vCPUs (AMD EPYC).", "Our DFT code, r²SCAN single point with band energies (20 atoms, 48 k-points, bands at 4 k-points): 20 s on 4 vCPUs (AMD EPYC).", "Our DFT code, HSE06 single point with band energies (20 atoms, 24 k-points, bands at 7 k-points): 4.7 min on 16 vCPUs (AMD EPYC).", "Our DFT code, r²SCAN DFPT Γ-point phonons, permittivity and Born charges with their ground state (20 atoms, 36 k-points, further k-points of its own for the field's response): 95 s on 16 vCPUs (AMD EPYC).", "pydefect, finite-size charge corrections, 40 runs: 2 to 5 s each on 4 vCPUs, summing to 1.9 min.", "Its runs, timed or not, include those on the perfect crystal, and the semilocal search for the defect's structures."]}}